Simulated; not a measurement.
{"compound": "Zn4(OCH2tBu)4(Et)4", "formula": "C28H64O4Zn4", "g_per_mol": 726.3, "ligands_with_charges_guessed_from_their_bond_lengths": {"OCH2tBu": "CC(C)(C)C[O-], bound by 1 O to 3 metal atoms", "Et": "C[CH2-], bound by 1 C"}, "crystal": "The start is a measured structure (at 168 K, 2004, doi:10.1021/cm0493997; COD 4000427). As it's used here, it's in P4_2/n and is made of molecules, with 2 C28H64O4Zn4 in a primitive cell.", "method": "Plane-wave PAW DFT in VASP 6.6.1, at 520 eV, without spin–orbit coupling. rev-vdW-DF2 relaxed the crystal, with its cell and in its starting symmetry unless a mode at Γ proved clearly unstable, and the free molecule. r²SCAN-D4, r²SCAN+rVV10 and, in all but the dearest crystals, PBE0-D4 are single points on those structures. The compound is taken to stay this crystal and to evaporate whole: melting, other crystal forms, the loss of a ligand and decomposition weren't calculated, so a value doesn't show that it can be sublimed. Each molecule is in a cube that keeps it over 9 Å from its images, with a dipole correction. The crystal's k-mesh is 2×2×2 for its energies, in a primitive cell of 10.5×12.7×12.7 Å, and repeats over at least 10.5 Å for its relaxation. PBE0's exact exchange is cut off at 7 Å in both phases. No other size of molecule was tried in the vapour. Every method shares rev-vdW-DF2's harmonic vibrations. The crystal has no thermal expansion or disorder, which overstates the entropy of sublimation and the pressure. The gas is ideal, with one conformer and any mirror image. Above its melting point the real pressure is the liquid's, which is lower. The vibrations come from finite differences, of 0.007 Å in the gas and 0.015 Å in the crystal, in a cell of 400 atoms at one k-point, with Phonopy and no dipole–dipole correction. Imaginary modes count as real, and none as under 8 cm⁻¹. By our own approximation, each group that can turn has a weak further spring, so that its entropy tends to a free rotor's and doesn't grow without limit.", "known_errors": ["In a check against measurements, rev-vdW-DF2 met our marks for enthalpies and temperatures, but missed our mark for changes between like compounds. They're mostly halides, carbonyls, cyclopentadienyls and β-diketonates, with no amide or alkoxide. Some vibrations, single points and gases' shapes were redone after its first scores.", "On 69 measured crystals the enthalpy's mean error was 13% in rev-vdW-DF2, 13% in r²SCAN-D4, 19% in r²SCAN+rVV10 and 11% in PBE0-D4, with biases of +8%, +3%, +17% and +3%. Part of that is the measurements', as two of one compound differ by 13% on average, in the 39 that have several. In rev-vdW-DF2 the change between 92 like pairs was off by 14 kJ/mol (81% of its mean size), with the right sign in 40 of the 53 changes of 10 kJ/mol or more.", "On 29, the kelvins at which a measured pressure is reached were off by 8%, 12%, 8% and 12%, in that order of methods, and the pressures by a mean 1.0, 1.6, 1.0 and 1.7 powers of ten. For the 16 metal-organics, hypothetical packings included, log10 of the calculated pressure over the measured one averaged +1.2, +1.9, +0.1 and +2.4, and 9 M(acac)3's entropies of sublimation were 12 to 20% too high, which r²SCAN+rVV10's high enthalpies offset.", "Hypothetical packings were off by 24% in 25 enthalpies and 15% in 6 temperatures, in rev-vdW-DF2. The worst temperature, ZrBr4's, was off by -44%.", "A second DFT program, our DFT code, repeated 44 early crystals' static energies on the same structures. It differed by a mean 1.5% in r²SCAN+rVV10, but was always lower in rev-vdW-DF2: by 4 to 7% for compounds with carbon, and by up to 18% for halides.", "In small crystals, 680 eV (six tested) or finer grids (five) moved the static energies by 0.6% at most. Another 3 Å on the least vacuum and the mesh's least repeat (eleven) moved them by up to 0.3%, or 2% in SbI3. A larger cell for the vibrations moved six crystals' entropies by up to 1.6%, and their lowest optical modes by up to 7%, but in 39 whose first cell had forces of over 0.04 eV/Å it moved the entropy by up to 6%, and in 17 of those a low mode by 10 to 58%. ", "For a random 30 early molecules of over 35 atoms, a longer search of the gas's shapes, from another seed, gained at most 0.6 kJ/mol (0.3% of the static energy). "], "spin": {"net_unpaired_electrons": "0", "about": "No other spin of the crystal's own molecule was calculated. The monomer's spin was chosen separately."}, "sublimation": [{"change": "Zn4(OCH2tBu)4(Et)4, crystal → Zn4(OCH2tBu)4(Et)4, gas", "static_energy_kJ_per_mol": {"rev-vdW-DF2": 179.6, "r²SCAN-D4": 153.8, "r²SCAN+rVV10": 181.6, "PBE0-D4": 146.4, "range": "35.2 kJ/mol, 21% of their mean size"}, "enthalpy_at_298_K_kJ_per_mol": {"rev-vdW-DF2": 177.8, "r²SCAN-D4": 152.0, "r²SCAN+rVV10": 179.9, "PBE0-D4": 144.7, "range": "35.2 kJ/mol, 22% of their mean size"}, "entropy_at_298_K_and_1_bar_J_per_mol_K": 262, "zero_point_change_kJ_per_mol": -1.1}, {"change": "1/4 Zn4(OCH2tBu)4(Et)4, crystal → ZnC7H16O (the monomer), gas", "static_energy_kJ_per_mol": {"rev-vdW-DF2": 146.8, "r²SCAN-D4": 160.0, "r²SCAN+rVV10": 171.3, "PBE0-D4": 153.3, "range": "24.5 kJ/mol, 16% of their mean size"}, "enthalpy_at_298_K_kJ_per_mol": {"rev-vdW-DF2": 142.3, "r²SCAN-D4": 155.6, "r²SCAN+rVV10": 166.8, "PBE0-D4": 148.8, "range": "24.5 kJ/mol, 16% of their mean size"}, "entropy_at_298_K_and_1_bar_J_per_mol_K": 234, "zero_point_change_kJ_per_mol": -3.1}], "vapour_pressure_over_the_crystal": {"°C": [25, 175, 225, 275], "log10_Pa": {"rev-vdW-DF2": [-7.7, 0.6, 2.2, 3.5], "r²SCAN-D4": [-7.9, 0.9, 2.7, 4.1], "r²SCAN+rVV10": [-11.9, -2.0, 0.0, 1.6], "PBE0-D4": [-6.7, 1.8, 3.4, 4.8], "range": [5.2, 3.8, 3.4, 3.2]}, "K_at_which_it_is_133_Pa_(1_Torr)": {"rev-vdW-DF2": 496, "r²SCAN-D4": 481, "r²SCAN+rVV10": 566, "PBE0-D4": 458, "range": "108 K, 22% of their mean size"}, "share_of_the_molecules_there": {"Zn4(OCH2tBu)4(Et)4": {"rev-vdW-DF2": 0.0058, "r²SCAN-D4": 0.99, "r²SCAN+rVV10": 0.67, "PBE0-D4": 0.99}, "ZnC7H16O (the monomer)": {"rev-vdW-DF2": 0.99, "r²SCAN-D4": 0.013, "r²SCAN+rVV10": 0.33, "PBE0-D4": 0.011}}}, "parts_of_the_first_static_energy_kJ_per_mol": {"parting_the_rigid_molecules_in_rev-vdW-DF2": 183.7, "their_relaxing_in_the_gas_in_rev-vdW-DF2": -4.2, "the_D4_term_of_r²SCAN-D4": 113.3, "the_D4_term_of_PBE0-D4": 174.9}, "in_rev-vdW-DF2": {"mean_bonds_Å": {"measured": {"Zn–C": 1.966, "Zn–O": 2.074}, "relaxed_crystal": {"Zn–C": 1.965, "Zn–O": 2.099}, "gas": {"Zn–C": 1.968, "Zn–O": 2.102}}, "crystal": {"density_g_per_cm3": 1.43, "short_contacts_between_molecules_Å": {"H···H": 2.15, "C···H": 2.95, "C···C": 3.8}, "lowest_optical_modes_at_Γ_cm-1": "19 28 28 34 37 37 37 37 46 46 46 46", "space_group": "P4_2/n", "hall_symbol": "P 4n -1n", "cell_Å_and_degrees": [12.677, 12.677, 10.495, 90.0, 90.0, 90.0], "fractional_sites": "Zn 0.8880 0.0517 0.8945; O 0.9545 0.8967 0.9112; C 0.0417 0.6830 0.9072; C 0.8453 0.6687 0.9377; C 0.9246 0.6452 0.7209; C 0.8381 0.0719 0.6192; C 0.9335 0.7052 0.8476; C 0.9207 0.8231 0.8147; C 0.7919 0.0855 0.7533; H 0.1064 0.7086 0.8442; H 0.0513 0.5975 0.9241; H 0.0511 0.7228 0.0000; H 0.8546 0.5843 0.9609; H 0.7671 0.6788 0.8933; H 0.8457 0.7129 0.0281; H 0.9909 0.6647 0.6570; H 0.8506 0.6647 0.6708; H 0.9253 0.5593 0.7372; H 0.9030 0.1278 0.6009; H 0.7783 0.0858 0.5441; H 0.8700 0.9920 0.6036; H 0.9663 0.8401 0.7272; H 0.8365 0.8382 0.7924; H 0.7213 0.0353 0.7644; H 0.7638 0.1673 0.7660"}, "gas": {"Zn4(OCH2tBu)4(Et)4": {"search": "The learned potential OrbMol-v2 relaxed 40 shaken starts, with any groups turned, and no other isomer tried. DFT relaxed the shape that it has in the crystal's start, and the potential's lowest. They ended within 0.3 kJ/mol.", "ligand_atoms_at_bonding_distance": "Zn has 1 C and 3 O (×4)", "dipole_D": 0.0, "symmetry_within_0.3_Å": {"symmetry_number": 2}, "lowest_modes_cm-1": "22 24 24 26 41 43 43 43 57 62 69 69", "structure_Å": "Zn 1.161 0.708 1.349; Zn 1.079 -0.914 -1.293; Zn -0.979 1.417 -0.839; Zn -1.261 -1.212 0.783; O 1.042 1.130 -0.755; O 0.780 -1.298 0.801; O -0.871 0.861 1.198; O -0.952 -0.694 -1.244; C 1.217 1.789 -3.616; C 0.930 3.914 -2.285; C 3.200 3.220 -3.068; C 0.689 -1.964 3.664; C 0.087 -4.007 2.311; C 2.404 -3.734 3.209; C -0.668 3.718 1.868; C -0.399 2.345 3.968; C -2.603 3.391 3.427; C -0.619 -2.251 -3.994; C -3.001 -2.878 -3.569; C -1.238 -3.543 -1.916; C 4.096 0.890 1.748; C 3.948 -1.627 -1.545; C -3.840 2.006 -1.361; C -4.204 -1.268 1.158; C 1.842 2.710 -2.560; C 1.188 -2.988 2.637; C -1.350 2.734 2.828; C -1.681 -2.456 -2.904; C 2.127 1.937 -1.259; C 1.673 -2.285 1.355; C -1.834 1.481 2.074; C -1.966 -1.132 -2.170; C 2.746 1.304 2.353; C 2.577 -1.792 -2.218; C -2.414 2.517 -1.616; C -2.909 -2.029 1.482; H 1.857 0.911 -3.806; H 1.089 2.330 -4.568; H 0.223 1.425 -3.307; H 0.721 4.464 -3.216; H 1.409 4.611 -1.577; H -0.037 3.608 -1.859; H 3.066 3.847 -3.963; H 3.867 2.384 -3.333; H 3.706 3.832 -2.303; H 1.467 -1.216 3.890; H 0.418 -2.468 4.606; H -0.205 -1.427 3.307; H -0.265 -4.506 3.228; H 0.467 -4.783 1.625; H -0.786 -3.533 1.838; H 3.197 -3.031 3.512; H 2.828 -4.431 2.468; H 2.114 -4.322 4.094; H -1.337 3.988 1.034; H -0.395 4.644 2.400; H 0.257 3.298 1.439; H -0.047 3.241 4.504; H -0.910 1.692 4.695; H 0.490 1.812 3.599; H -3.288 3.740 2.637; H -3.154 2.685 4.070; H -2.325 4.260 4.044; H 0.333 -1.888 -3.578; H -0.409 -3.199 -4.516; H -0.966 -1.520 -4.742; H -2.855 -3.785 -4.175; H -3.776 -3.092 -2.815; H -3.381 -2.086 -4.236; H -1.986 -3.683 -1.118; H -1.112 -4.506 -2.438; H -0.275 -3.297 -1.440; H 4.207 -0.205 1.692; H 4.946 1.268 2.343; H 4.226 1.273 0.723; H 4.254 -0.571 -1.478; H 4.744 -2.157 -2.098; H 3.955 -2.023 -0.517; H -4.081 1.967 -0.287; H -4.599 2.652 -1.837; H -3.992 0.989 -1.756; H -4.380 -1.191 0.073; H -5.091 -1.764 1.592; H -4.188 -0.239 1.549; H 2.988 1.266 -1.433; H 2.427 2.664 -0.478; H 2.633 -1.781 1.575; H 1.875 -3.058 0.586; H -2.712 1.760 1.462; H -2.174 0.734 2.819; H -2.910 -1.244 -1.604; H -2.128 -0.339 -2.928; H 2.697 2.405 2.438; H 2.668 0.925 3.387; H 2.333 -2.866 -2.311; H 2.621 -1.410 -3.253; H -2.232 2.590 -2.704; H -2.312 3.547 -1.232; H -2.798 -2.129 2.576; H -2.977 -3.062 1.098"}, "ZnC7H16O (the monomer)": {"search": "The learned potential OrbMol-v2 relaxed 40 shaken starts, with its groups turned and its ligands swung about the metal. DFT relaxed the shape that it has in the crystal's start, and the potential's lowest. The second ended lower, by 1.4 kJ/mol.", "net_unpaired_electrons": 0, "ligand_atoms_at_bonding_distance": "Zn has 1 C and 1 O", "dipole_D": 1.66, "symmetry_within_0.3_Å": {"symmetry_number": 1, "is_chiral": true}, "lowest_modes_cm-1": "11 30 44 94 106 179 213 236 240 247 255 260", "structure_Å": "Zn -0.492 0.047 -1.210; O 0.748 -1.062 -0.552; C -2.672 1.971 -1.033; C 0.460 -1.684 2.345; C 0.289 0.770 1.843; C 2.432 -0.172 2.720; C 1.740 -0.721 0.400; C -1.891 1.092 -2.020; C 1.214 -0.453 1.829; H -3.166 1.374 -0.251; H -3.458 2.547 -1.549; H -2.019 2.697 -0.523; H 1.128 -2.560 2.391; H 0.061 -1.506 3.357; H -0.378 -1.936 1.678; H -0.024 1.013 2.871; H 0.791 1.659 1.424; H -0.637 0.589 1.269; H 2.122 0.007 3.762; H 3.127 -1.027 2.717; H 2.984 0.717 2.374; H 2.445 -1.575 0.452; H 2.329 0.165 0.077; H -1.431 1.708 -2.810; H -2.568 0.388 -2.532"}}}, "doubts": ["Some of these results are doubtful; see the notes after them."], "notes_on_the_results": {"doubts": ["Free ZnC7H16O (the monomer) has 1 mode under 15 cm⁻¹ in size. Unless it's only a group's turning, such a mode swings too far in the harmonic model, and each may overstate the pressure two to four times."]}, "run_times": ["r²SCAN single point on a molecule, to choose its spin, in VASP (100 atoms): 105 s on 32 vCPUs (AMD EPYC).", "rev-vdW-DF2 relaxation of a crystal and its cell in VASP (200 atoms): 1,787 s on 16 vCPUs (AMD EPYC).", "rev-vdW-DF2 force constants of a crystal by finite differences in VASP, 19 runs (400 atoms): 2,024 to 2,982 s each on 32 vCPUs (AMD EPYC, Intel Xeon).", "phonons and free energies from the force constants, in Phonopy (200 atoms): 9 s on 4 vCPUs (AMD EPYC).", "single points on a crystal, up to r²SCAN+rVV10, in VASP (200 atoms): 1,282 s on 16 vCPUs (AMD EPYC).", "single points on a crystal, up to PBE0, in VASP (200 atoms): 5,626 s on 32 vCPUs (AMD EPYC).", "rev-vdW-DF2 single point on a molecule in its crystal's shape, in VASP (100 atoms): 153 s on 32 vCPUs (AMD EPYC).", "a search of a molecule's shapes, with the learned potential OrbMol-v2, 3 runs (25 to 100 atoms): 66 to 466 s each on 8 vCPUs (AMD EPYC, Intel Xeon).", "rev-vdW-DF2 relaxation of a molecule in VASP, 2 runs (100 atoms): 961 to 1,007 s each on 32 vCPUs (AMD EPYC).", "rev-vdW-DF2 force constants of a molecule by finite differences in VASP, 9 runs (100 atoms): 1,372 to 2,777 s each on 32 vCPUs (AMD EPYC, Intel Xeon).", "single points on a molecule, up to r²SCAN+rVV10, in VASP (100 atoms): 774 s on 32 vCPUs (AMD EPYC).", "single points on a molecule, up to PBE0, in VASP (100 atoms): 1,106 s on 32 vCPUs (AMD EPYC).", "r²SCAN single point on a molecule, to choose its spin, in VASP (25 atoms): 40 s on 16 vCPUs (Intel Xeon).", "rev-vdW-DF2 relaxation of a molecule in VASP, 2 runs (25 atoms): 546 to 703 s each on 16 vCPUs (AMD EPYC).", "rev-vdW-DF2 force constants of a molecule by finite differences in VASP, 3 runs (25 atoms): 1,286 to 1,569 s each on 16 vCPUs (AMD EPYC, Intel Xeon).", "single points on a molecule, up to r²SCAN+rVV10, in VASP (25 atoms): 189 s on 16 vCPUs (AMD EPYC).", "single points on a molecule, up to PBE0, in VASP (25 atoms): 135 s on 16 vCPUs (AMD EPYC)."]}